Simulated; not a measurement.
{"material": "amorphous Y₀.₉Er₀.₁O₁.₅ on 4H-SiC", "family": "amorphous insulators on GaN and silicon carbide", "design": {"channel": "4H-SiC", "host": "Y", "guest": "Er", "share": 0.1, "nitrogen": 0}, "what": "band alignment of amorphous Y₀.₉Er₀.₁O₁.₅ on 4H-SiC(0001)", "method": "The line-up is the mean of 10 stacks in r²SCAN, and the insulator's edges are the median of 6 vibrating cells in dielectric-dependent PBE0. All were quenched with the learned potential PET-MAD. The channel's edges are HSE06's, with spin–orbit coupling. The code is our DFT code, but for the channel's lattice and spin–orbit shift and the permittivity, which are VASP's. The interfaces are abrupt, with no interlayer. A stack has a gap if r²SCAN gives it over 0.3 eV at its one k-point. The others are averaged in, and the barriers are unsound if they are the majority. The optical permittivity is from r²SCAN in VASP.", "check_against_measurements": {"summary": "Barriers for holes were compared with 18 photoemission values from three groups, mostly of simple oxides on GaN. A change of insulator within one group's values was 0.63 eV off, against 1.03 eV for predicting no change, but among the metal oxides alone it was hardly better than predicting no change. Barriers for electrons failed the same check (1.6 eV off, no better than no change), and oxynitrides, the interface's own dipole and the other properties are unchecked.", "properties": {"barrier for holes": {"bar": "missed, with an error in a change of 0.63 eV, where 0.5 was allowed and predicting no change gives 1.03", "least_change_taken_as_resolved": "0.65 eV"}}, "failed": {"barrier for electrons": "an error in a change of 1.63 eV, against a bar of 0.50 and 1.60 for predicting no change"}}, "known_limit": "Against 12 measured cases on GaN and SiC, ten of this method's conduction edges were within about 0.8 eV, as often high as low. MgO's was about 3 eV too low, and that of an oxide of Al and Ti 1.5 eV too high. So a change in the barrier for electrons between insulators was no better than predicting none. Where our DFT code holds a lanthanide's 4f shell in the core, it uses pslibrary's PAW files with an added f projector. That projector was set by agreement with VASP, so a repeat in VASP isn't wholly independent.", "caveats": ["The learned potential treated Er as Y. DFT has Er with its 4f shell in the core, so the edges leave out any 4f levels.", "By our own rule, a cell is partly crystallised if its cations' strongest Bragg peak is over half a perfect crystal's. Glassy ones have 0.15 to 0.4 of it, and some lie between.", "The hybrid's gaps of these glasses can miss those of real films by about 2 eV either way. Silica's is 9.9 eV against a measured 8.9 (Afanas'ev and Stesmans, 2000), and MgO's barriers on GaN are 2.3 eV for holes and 0.1 for electrons, against a measured 1.2 and 2.8 (Supardan and colleagues, 2019)."], "percent_of_stacks_with_a_gap": 100.0, "channel_gap_ev": 3.137, "values": {"electron_barrier_ev": -0.23, "hole_barrier_ev": 2.7, "insulator_gap_ev": 5.607, "density_g_cm3": 5.282, "optical_permittivity": 3.746}, "standard_errors_of_sampling": {"electron_barrier_ev": 0.105, "hole_barrier_ev": 0.09, "insulator_gap_ev": 0.078, "density_g_cm3": 0.032, "optical_permittivity": 0.02}, "partly_crystallised_but_counted_with_the_rest": {"stacks": "2 of 10", "cells_of_the_glass": "2 of 6"}, "definitions": "The barrier for holes is the channel's valence edge less the insulator's, and that for electrons is the insulator's conduction edge less the channel's. By our own rule, the glass's valence edge passes over one filled level for every 20 anions, which in oxides usually puts it 0.2 to 0.7 eV under the highest, and with nitrogen can put it further. Its conduction edge passes over up to as many empty levels that are spread over fewer than ten atoms.", "run_times": ["r²SCAN and HSE06 on the channel's crystal in our DFT code (8 atoms): 8 s on 16 vCPUs (Intel Xeon).", "melt, quench and vibrations of the glass with PET-MAD, 6 runs (100 atoms): 1,072 to 1,211 s each on 4 vCPUs (Intel Xeon).", "r²SCAN relaxation of the glass in our DFT code, 6 runs (100 atoms): 222 to 445 s each on 16 vCPUs (AMD EPYC, Intel Xeon).", "levels of the glass in our DFT code, once with HSE06 and twice with dielectric-dependent PBE0, 6 runs (100 atoms): 214 to 324 s each on 16 vCPUs (AMD EPYC).", "melt and quench of the insulator on the channel with PET-MAD, 10 runs (275 atoms): 852 to 2,474 s each on 16 vCPUs (AMD EPYC, Intel Xeon).", "r²SCAN relaxation of the stack in our DFT code, 10 runs (371 atoms): 258 to 572 s each on 16 vCPUs (AMD EPYC, Intel Xeon)."]}